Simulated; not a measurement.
{"formula": "Ge", "space_group": "Fd-3m", "property": "a first look at the mean thermal expansion and, from orthorhombic up, each axis's", "method": {"name": "quasi-harmonic phonons in a learned potential, starting from the crystal as relaxed in r²SCAN", "program": "the learned potential PET-OMAD", "settings": {"potential": "PET-OMAD"}, "run_in": "PET-OMAD", "by_quantity": ["bulk modulus: PET-OMAD, Reuss's bound at 300 K, on a structure that the potential relaxed and DFT didn't", "Grüneisen parameter, linear thermal expansion: PET-OMAD, quasi-harmonic to first order, on a structure that the potential relaxed and DFT didn't, at 300 K", "heat capacity: PET-OMAD, quasi-harmonic to first order, at constant pressure, on a structure that the potential relaxed and DFT didn't, at 300 K", "mean linear thermal expansion: PET-OMAD, quasi-harmonic to first order, on a structure that the potential relaxed and DFT didn't"], "in_general": "The potential, not DFT, relaxes the crystal, whose phonons are calculated with it pulled and pushed. Grüneisen's relation gives the expansion, at the volume of 0 K. A potential's phonons can change erratically with strain. Which axis expands most is often wrong. The potential gives the forces and stresses. Our own scripts relax the crystal and take its compliance and force constants by finite differences, phonopy interpolates those, and the scripts sum over the modes.", "caveats": ["This first-order formula was chosen here over the full quasi-harmonic one because it matched measured expansions better, and this crystal may have been among those compared."]}, "structure": {"origin_choice": 2, "cell": {"a": 5.673}, "sites": [["Ge", "8a", 0.125, 0.125, 0.125]], "relaxed_in": "r²SCAN", "starting_structure": "a measured one from the Crystallography Open Database"}, "values": {"mean_linear_thermal_expansion_at_300_K_by_a_learned_potential_in_10⁻⁶/K": 5.8, "mean_linear_thermal_expansion_from_300_to_1000_K_by_a_learned_potential_in_10⁻⁶/K": 6.4, "mean_Grüneisen_parameter_at_300_K_by_a_learned_potential": 0.64, "thermal_pressure_coefficient_at_300_K_by_a_learned_potential_in_MPa/K": 1.08, "Reuss_bulk_modulus_at_300_K_by_a_learned_potential_in_GPa": "61.4 (and 63.4 at 0 K without vibrations)", "heat_capacity_at_constant_pressure_at_300_K_by_a_learned_potential_in_J/(K·mol_of_atoms)": 23.3, "thermal_expansion_along_a_at_300_K_by_a_learned_potential_in_10⁻⁶/K": 5.8, "thermal_expansion_along_b_at_300_K_by_a_learned_potential_in_10⁻⁶/K": 5.8, "thermal_expansion_along_c_at_300_K_by_a_learned_potential_in_10⁻⁶/K": 5.8}, "notes_on_the_results": {"notes": ["Thermal expansion, quasi-harmonic to first order, in the learned potential PET-OMAD, which learned PBEsol. The potential itself relaxed the crystal, to 22.82 Å³ per atom, and every value here is for that structure, which DFT didn't relax. The phonons are on a dense mesh, with the crystal pulled and pushed a little. It leaves out electrons, spins, defects, melting and other changes of phase, and any anharmonicity beyond the modes' shift with strain.", "At 300 K the mean linear coefficient is 5.8 × 10⁻⁶/K. The mean coefficient is 2.0 at 100 K, 4.9 at 200 K, 6.2 at 400 K, 6.3 at 500 K, 6.5 at 700 K, 6.6 at 1000 K and 6.6 at 1300 K, and averages 6.4 from 300 to 1000 K. The modes and the stiffness are kept as at 0 K, so a real crystal's coefficient usually rises further when hot.", "At 300 K the coefficient is the mean Grüneisen parameter, 0.64, times the heat capacity, 1.68 J/(K cm³), over three times the bulk modulus, 62.2 GPa by Reuss's bound, all at the volume that zero-point motion gives at 0 K. The first two multiply to the thermal pressure coefficient, by which the pressure rises at fixed volume: 1.08 MPa/K.", "The lowest third of the modes, at 75 cm⁻¹ on average, have a Grüneisen parameter of −0.49, and add −1.6 × 10⁻⁶/K to the mean coefficient. For the middle third (200 cm⁻¹) those are 1.17 and 3.5, and for the highest (266 cm⁻¹) 1.37 and 3.9.", "Modes with a negative Grüneisen parameter, which stiffen as the crystal swells, take 1.7 × 10⁻⁶/K from the mean coefficient, which is 23% of what the rest adds. They lie at 72 cm⁻¹ on average.", "Zero-point motion changes the static crystal's volume by +0.40%, and warming to 300 K by a further +0.28%. That takes the bulk modulus from the static crystal's 63.4 GPa to 61.4. The heat capacity at 300 K is 23.2 J/(K·mol of atoms) at constant volume, and 23.3 at constant pressure."]}, "run_times": {"this_calculation": ["The learned potential PET-OMAD, relaxation (2 atoms): 8 s on 4 vCPUs (AMD EPYC).", "The learned potential PET-OMAD, relaxation, and quasi-harmonic phonons in supercells (2-atom unit cell): 14 s on 4 vCPUs (AMD EPYC).", "Together these used 88 vCPU-seconds."]}}